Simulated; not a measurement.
{"material": "amorphous Ge₃₉Sb₁₆Te₄₅", "family": "selector and phase-change alloys", "design": {"base": "Te", "second": "Ge", "second_percent": 39, "third": "Sb", "third_percent": 16, "fourth": null, "fourth_percent": 0}, "nominal_atomic_percent": {"Ge": 39.0, "Sb": 16.0, "Te": 45.0}, "method": "A learned potential (a NEP) cooled 6 melts of about 100 atoms (starting temperature 1200 K) at 0.7 K/ps, under 0.3 GPa, and another, PET-MAD, annealed them. r²SCAN+rVV10 then relaxed each glass's atoms and volume at 0 K. The melts were cooled under a load, which was chosen to bring six trial glasses near their measured densities. So fast a quench leaves more disorder than a real glass has, and the composition may really crystallise or unmix. The cells were relaxed in r²SCAN+rVV10 at one k-point, without spin, first by VASP and then more tightly by our DFT code, which moved a cell's atoms by up to 1.06 Å. The density, the neighbours, the spectrum and HSE06's levels are our DFT code's, of the cells as it left them. The moduli, the formation energy and any dielectric constant are VASP's, of the cells as VASP had left them. A cell counts as relaxed if no force is over 0.15 eV/Å. A learned potential proposes how the ions follow a strain or a field, and directions in which it slides are pinned. That can leave one cell's modulus a fifth too high. The moduli are Voigt's averages, an upper bound. Neighbours are counted within 0.4 Å of the sum of their covalent radii but not across four-membered rings, and their means are over the atoms. The mean bond length averages each kind of bond's median. The formation energy is from the elements' crystals and molecules, whose runs had their own cutoff and k-meshes, with no correction. The electrons' responses are plain r²SCAN's. The spectrum is our DFT code's, of independent electrons on a 2×2×2 mesh, with the empty bands raised by HSE06's shift. Tauc's line is fitted where α is 100,000 to 400,000 per cm. The index is at 1550 nm, from that spectrum alone. The index leaves out the defects' absorption, below the Tauc gap or under 0.25 eV in r²SCAN. A nearly gapless cell's index can be a fifth from the others'. The gap between a cell's HSE06 levels is left out where its gap at Γ in r²SCAN+rVV10 is under 0.25 eV, as such a cell may have a lower state with spin. In plain r²SCAN the mean gap of the cells whose HSE06 gaps are given is 0.45 eV at Γ, but 0.24 eV on the spectrum's mesh, so a gap at Γ can overstate a cell's band gap.", "check_against_measurements": {"summary": "Against measurements on chalcogenide films and glasses, this method's mean error, and its root-mean-square error in a change, were: density 3% low and 4% (32 cases, and 1 with no value); Young's modulus 14% low and 20% (32 cases); index 7% high and 11% (18 cases); dielectric constant κ 4% high and 24% (8 cases, and 2 with no value); Tauc gap 22% low and 29% (27 cases). Over amorphous materials of all sorts, they were 1% high and 2% for 50 bond lengths, and 1% high and 13% for 53 coordination numbers. Between like materials the Tauc gap did no better than predicting no change. There were too few cases to judge dielectric constant κ. No formation energy or thermal conductivity was compared. The check didn't have our DFT code's relaxation, spectra and levels, so the errors with those are untested.", "properties": {"density": {"bar": "met", "least_change_taken_as_resolved": "10%"}, "Young's modulus": {"bar": "missed, with an error in a change of 20%, against a bar of 13% and 44% for predicting no change", "least_change_taken_as_resolved": "22%"}, "refractive index": {"bar": "missed, with an error in a change of 11%, against a bar of 3.5% and 22% for predicting no change", "least_change_taken_as_resolved": "13%"}, "mean bond length": {"bar": "missed, with an error in a change of 2.7% among films, against a bar of 2% and 22% for predicting no change", "least_change_taken_as_resolved": "4%"}, "mean coordination number": {"bar": "missed, with an error in a change of 13% (15% among films), against a bar of 10% and 69% for predicting no change", "least_change_taken_as_resolved": "17%"}}, "failed": {"Tauc gap, between like materials": "an error in a change of 29%, against a bar of 9% and 24% for predicting no change"}}, "density_g_per_cm3": {"mean": 5.605, "standard_error": 0.016, "cells": 6}, "youngs_modulus_gpa": null, "refractive_index": null, "tauc_gap_ev": {"mean": 0.468, "standard_error": 0.053, "cells": 6}, "mean_coordination": {"mean": 3.027, "standard_error": 0.011, "cells": 6}, "mean_bond_length_angstrom": {"mean": 2.715, "standard_error": 0.006, "cells": 6}, "formation_energy_ev_per_atom": {"mean": 0.068, "standard_error": 0.003, "cells": 6}, "reuss_lower_bound_on_youngs_modulus_gpa": null, "neighbours": {"Ge": {"Ge": {"number": 1.051, "median_distance_angstrom": 2.517}, "Sb": {"number": 0.449, "median_distance_angstrom": 2.702}, "Te": {"number": 2.145, "median_distance_angstrom": 2.703}}, "Sb": {"Ge": {"number": 1.094, "median_distance_angstrom": 2.702}, "Sb": {"number": 0.542, "median_distance_angstrom": 2.923}, "Te": {"number": 1.562, "median_distance_angstrom": 2.888}}, "Te": {"Ge": {"number": 1.859, "median_distance_angstrom": 2.703}, "Sb": {"number": 0.556, "median_distance_angstrom": 2.888}}}, "spectrum": {"note": "Near and below the gap it includes the defect states that so fast a quench leaves. There one cell's transition can dominate, and so coarse a mesh can exaggerate it. Points that those lowest transitions dominate are left out.", "photon_energy_ev": [1.0, 1.5, 2.0, 2.5, 3.0, 3.5], "epsilon_2": [9.872, 14.153, 17.424, 18.848, 18.405, 17.074]}, "each_cells_hse06_gap_between_levels_at_gamma_ev": [0.665, 0.543, 0.71, 0.763, 0.59, null], "hse06_shift_of_the_spectrum_ev": 0.245, "each_cells_refractive_index": [4.73, 4.618, null, 4.873, 4.578, 5.096], "notes_on_the_results": {"why_null": "Values of refractive_index and each_cells_refractive_index that aren't known to be sound are left out. Values of youngs_modulus_gpa and reuss_lower_bound_on_youngs_modulus_gpa that aren't known to be sound are left out.", "remarks": ["Cell 1 gave no response to a field. As VASP had left it, its gap in r²SCAN is under 0.25 eV, which is too narrow for a finite field.", "Cell 2 gave no response to a field. As VASP had left it, its gap in r²SCAN is under 0.25 eV, which is too narrow for a finite field.", "Cell 3 gave no response to a field. As VASP had left it, its gap in r²SCAN is under 0.25 eV on the spectrum's finer mesh, which is too narrow for a finite field, and its response is left out.", "HSE06's highest filled and lowest empty levels at Γ may be a defect's.", "HSE06's shift is how much further apart it puts the six levels on each side of the gap, on average, than r²SCAN does.", "Tauc's line is fitted to the cells' mean r²SCAN spectrum of independent electrons, raised by HSE06's shift, where α is 100,000 to 400,000 cm⁻¹.", "The cells that have a spectrum have a mean density of 5.605 g/cm³."]}, "run_times": ["melt and quench on a learned NEP in LAMMPS, and an anneal on PET-MAD-S 1.6, 6 runs (100 atoms): 805 to 1,457 s each on 4 vCPUs (AMD EPYC, Intel Xeon).", "r²SCAN+rVV10 relaxation in our DFT code, 6 runs (100 atoms): 60 to 139 s each on 8 vCPUs (AMD EPYC).", "r²SCAN optical spectrum and HSE06 levels in our DFT code, 6 runs (100 atoms): 108 to 178 s each on 16 vCPUs (AMD EPYC)."]}